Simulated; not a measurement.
{"property": "XPS core-level shifts at a defect", "host": "silicon", "formula": "Si", "space_group": "Fd-3m", "defect": "As on a site of Si next to Te on a site of Si", "symbol": "As_Si–Te_Si(+1)", "charge": 1, "series": ["Core-level shifts of Te in silicon", "Core-level shifts of As in silicon", "Core-level shifts of the host's atoms around a guest on a site of Si next to Te on a site of Si in silicon"], "method": "Every value is calculated by DFT, and not measured, in the plane-wave PAW program VASP 6.6.1. The cell has 216 sites, on a lattice from r²SCAN in our DFT code, with one mean-value k-point, a cutoff of 320 eV and the PAW files As_GW, Si_GW and Te_GW. The start is the lowest state of this charge in an earlier search of many sites, shapes and spins, in r²SCAN and HSE06. Its relaxation is in the meta-GGA r²SCAN, as a closed shell. That state's bonds, charges and core levels are used to choose at most three atoms, within 5.5 Å of the defect. On that structure, r²SCAN, the screened hybrid HSE06 and the GGA PBEsol give each one's binding energy as the difference of two total energies (ΔSCF), without and with a whole core hole. Its electron leaves the cell, the valence electrons relax, and the atoms and the other core electrons are held. The hole has no spin, and there is no spin–orbit coupling. Such an energy holds a constant of the PAW file, so only its shift is given, from a reference in the same supercell. Our own code aligns each cell with the perfect one by its far atoms' core levels, and takes out the potential of a charged defect's images, as Kumagai and Oba's point charges (Phys. Rev. B 89, 195205) in the crystal's calculated static permittivity. The warm-ups start from neutral atoms' density, which in a charged cell draws a harmless warning from VASP's mixer (BRMIX).", "definitions": "A positive shift is to a higher binding energy. It's that between two peaks of one sample, with one Fermi level, in the limit of few defects. A defect that moves the Fermi level also moves all the peaks together, which isn't counted. A charged defect's own potential is counted, with no screening by free carriers or by a nearby defect of the other sign. The initial-state part is from the Kohn–Sham core level in the ground state, and the screening part is the rest, which is negative where the electrons screen the hole better than at the reference. The final state is the one that an SCF with a closed shell reached, and there are no satellites, widths or intensities. Few atoms lie beside a dilute defect, so a shift doesn't show that its peak could be seen. A small v is a vacancy.", "lab_check": "This method missed its lab check, whose mark was a mean miss of 25%. On 36 shifts of a host's atom with one or two known bonds changed, r²SCAN's mean miss was 0.63 eV, or 56% of the measured shifts' mean size (59% in HSE06 and 52% in PBEsol). Of the 34 that were measured at 0.3 eV or more, it gave 33 the right sign and 1 almost no shift, but it gave the smaller shift of Si–H in silicon the wrong sign. All are lines of O, C, Si, Ge or As, so no metal's line was checked, and none was measured at a lone defect in a bulk crystal. They are of the same bond at a surface, at an interface or in a film, where its strain, screening and charge differ. Our shift was too large in 13 of the 14 where our defect was charged (mostly O–H), and too small in 15 of the 22 where it was neutral. On 6 shifts between two forms of a guest, mostly in heavily doped or implanted samples, r²SCAN's mean miss was 2.55 eV (89%), with every sign right. Most of that miss is from two shifts in SiO₂ between forms of opposite charge, which it made about 2.5 times too large.", "known_error": "In our tests in r²SCAN, a cell about twice as large moved 35 shifts at 16 charged defects by a mean 0.02 eV (1.5% of their mean size) and at most 0.08, and 12 shifts at 6 neutral ones by a mean 0.04 eV (6%) and at most 0.15, at a deep defect in silicon. A cutoff of 600 eV with harder PAW files for the light elements moved 20 shifts by a mean 0.01 eV (0.7%). Like atoms' core levels in the perfect cells differ by up to 0.04 eV, and mostly by under 0.01, so a shift of under 0.1 eV means little. Searching 61 defects again, with three times the random moves, found a lower state at 7 of their 183 stable charges (4%).", "notes": ["With one k-point, atoms that should be alike beside a deep defect in silicon can differ in their places and shifts, and the most shifted of them is the one given. ", "This PAW file for As freezes the shallow 3d shell that holds the hole, which can put its shifts off, above all beside O or F. ", "In our tests on a few gas molecules, the frozen core of this PAW file for Si made Si 2p shifts about 10% larger than all-electron ΔSCF's in PySCF with bonds to F or Cl, and about 20% with bonds to O."], "lines": [{"line": "Te 3d", "atom": "Te1", "which": "the defect's own Te", "neighbours_in_r²SCAN": "3 Si at 2.59 Å", "against": "the line of Te_Si(+2) in the same crystal", "shift_eV": {"r²SCAN": -1.0, "HSE06": -1.01, "PBEsol": -0.9}, "agreement_between_methods": "The three methods agree on the sign. They span 0.11 eV, or 11% of their mean size.", "parts_in_r²SCAN_eV": {"initial_state": -1.1, "screening": 0.1}, "alignment_and_images_included_in_r²SCAN_eV": -0.22, "reference_sites_in_r²SCAN": [{"neighbours": "4 Si at 2.62 Å"}]}, {"line": "As 3d", "atom": "As2", "which": "the defect's own As", "neighbours_in_r²SCAN": "3 Si at 2.35 to 2.36 Å", "against": "the line of As_Si(+1) in the same crystal", "shift_eV": {"r²SCAN": -1.2, "HSE06": -1.23, "PBEsol": -1.02}, "agreement_between_methods": "The three methods agree on the sign. They span 0.21 eV, or 18% of their mean size.", "parts_in_r²SCAN_eV": {"initial_state": -1.02, "screening": -0.18}, "alignment_and_images_included_in_r²SCAN_eV": 0.03, "reference_sites_in_r²SCAN": [{"neighbours": "4 Si at 2.42 Å"}]}, {"line": "Si 2p", "atom": "Si8", "which": "the Si whose bonds the defect changes most, or one of several such, which is on or near a site of its own, 2.6 Å from the nearest part of the defect", "neighbours_in_r²SCAN": "3 Si at 2.33 to 2.35 Å and 1 Te at 2.59 Å", "against": "the line of Si in the perfect crystal", "shift_eV": {"r²SCAN": 0.8, "HSE06": 0.85, "PBEsol": 0.73}, "agreement_between_methods": "The three methods agree on the sign. They span 0.12 eV, or 15% of their mean size.", "parts_in_r²SCAN_eV": {"initial_state": 0.87, "screening": -0.07}, "alignment_and_images_included_in_r²SCAN_eV": 0.24, "reference_sites_in_r²SCAN": [{"neighbours": "4 Si at 2.36 Å"}]}], "structure_in_r²SCAN": {"shape": "One Te lies on a 4-fold site of Si, with 3 Si at 2.59 Å. One As lies between the sites, with 3 Si at 2.35 to 2.36 Å. A 4-fold site of Si is empty, 2.26 Å from the Te and 1.11 Å from the As. Those two atoms are 3.37 Å apart.", "largest_force_eV_per_Å": 0.03, "triplet_above_the_closed_shell_at_this_structure_and_k_point_eV": 1.07, "nearest_and_most_shifted_atoms": {"columns": "atom, x, y and z (Å from the defect's middle), and initial-state shift (eV; As 3d, Si 2p and Te 3d) from its own site in the perfect crystal, or for one of the defect's own atoms from its reference", "rows": ["Te1 1.091 -1.082 1.083 -1.10", "As2 -0.868 0.860 -0.860 -1.02", "Si3 -1.676 -1.193 -1.677 +0.53", "Si4 -1.676 1.677 1.193 +0.53", "Si5 1.189 1.674 -1.674 +0.54", "Si6 2.637 -2.634 -0.295 +0.86", "Si7 2.638 0.295 2.635 +0.86", "Si8 -0.296 -2.631 2.631 +0.87", "Si9 -3.001 0.215 -3.004 +0.14", "Si10 -3.002 3.004 -0.215 +0.14", "Si11 -0.213 3.004 -3.004 +0.15", "Si12 -4.306 1.588 -1.588 +0.17", "Si13 -1.586 4.311 -1.588 +0.17", "Si14 -1.586 1.588 -4.311 +0.17", "Si15 2.501 2.948 -0.205 +0.33", "Si16 2.502 0.205 -2.949 +0.33", "Si17 -1.596 -1.133 3.888 +0.37", "Si18 -1.596 -3.888 1.132 +0.37"]}, "references": {"As_Si(+1)": "One As lies on a 4-fold site of Si, with 4 Si at 2.42 Å.", "Te_Si(+2)": "One Te lies on a 4-fold site of Si, with 4 Si at 2.62 Å."}, "primitive_cell_Å": ["0.0000 2.7221 -2.7221", "-2.7221 -2.7221 0.0000", "0.0000 2.7221 2.7221"], "supercell_matrix": [[-3, -6, -3], [-3, 0, 3], [-3, 0, -3]], "nearest_image_Å": 16.3}, "run_times": ["r²SCAN relaxation in VASP, with core levels and a triplet's single point, 2 runs (216 atoms): 792 to 1,001 s each on 16 vCPUs (AMD EPYC).", "r²SCAN relaxation of the perfect cell in VASP, with core levels and Bader charges (216 atoms): 466 s on 16 vCPUs (AMD EPYC).", "r²SCAN relaxation in VASP, with core levels, a triplet's single point and Bader charges (216 atoms): 805 s on 16 vCPUs (AMD EPYC).", "r²SCAN single point in VASP, and its Bader charges in critic2 (216 atoms): 447 s on 16 vCPUs (Intel Xeon).", "r²SCAN single points without a core hole and with each, in VASP, from a semilocal warm-up, 4 runs (216 atoms): 456 to 968 s each on 16 vCPUs (AMD EPYC, Intel Xeon).", "HSE06 single point without a core hole, in VASP, from a semilocal warm-up, 4 runs (216 atoms): 758 to 1,365 s each on 16 vCPUs (AMD EPYC, Intel Xeon).", "HSE06 single point with a core hole, in VASP, from a semilocal warm-up, 6 runs (216 atoms): 870 to 1,394 s each on 16 vCPUs (AMD EPYC).", "PBEsol single points without a core hole and with each, in VASP, from a semilocal warm-up, 4 runs (216 atoms): 297 to 478 s each on 16 vCPUs (AMD EPYC, Intel Xeon).", "PBEsol single point without a core hole, in VASP, from a semilocal warm-up (216 atoms): 156 s on 16 vCPUs (AMD EPYC)."]}